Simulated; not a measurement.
{"formula": "Cu5F8", "space_group": "C2/m", "property": "lattice thermal conductivity", "of": {"temperature_K": 300}, "method": {"name": "harmonic phonons by finite displacements in r²SCAN", "program": "Our DFT code for the forces and phonopy 4.13 for the interpolation, with our own scripts for the force constants and sums", "known_error": "In our tests of r²SCAN, 11 of 136 crystals with a measured structure had an imaginary mode, and in 7 crystals whose lowest mode was at 20i to 73i cm⁻¹, VASP's lay within 9 cm⁻¹ of it."}, "notes": ["The electrons are smeared by 0.15 eV, which weakens any anomaly that comes from the Fermi surface.", "The k-points can move a metal's low modes far: in our tests a denser mesh raised one by half in one metal, and made a large imaginary one real in another.", "The spectrum is that of this magnetic state, and weak moments that the real metal lacks could hide an instability.", "Wavevectors q are in the reciprocal axes of the conventional cell.", "The remaining notes are on the crystal's structure and ground state.", "Without a U, r²SCAN can turn an insulating oxide or halide with moments into a metal.", "r²SCAN can give a metal moments that are too large, or that the real one lacks, and can choose the wrong order."], "caution": "Some of these results are doubtful; see the notes after them.", "values": {"conductivity_W_per_m_K": null}, "structure": {"cell": {"a": 9.729, "b": 6.22, "c": 7.298, "beta": 130.4}, "sites": [["Cu", "2a", 0, 0, 0], ["Cu", "4h", 0, 0.2427, 0.5], ["Cu", "4i", 0.3086, 0, 0.0084], ["F", "4i", 0.1801, 0, 0.6611], ["F", "4i", 0.3388, 0, 0.3119], ["F", "8j", 0.0569, 0.2165, 0.8691]], "relaxed_in": "r²SCAN", "starting_structure": "a calculated one from the Alexandria database"}, "ground_state": {"method": "r²SCAN", "program": "our DFT code", "energy_above_hull_meV_per_atom": 122, "magnetic_order": "ferromagnetic"}, "notes_on_the_results": {"notes": ["No conductivity was calculated, since the Boltzmann equation needs every phonon to be real.", "There are imaginary modes at 2 of the 6 wavevectors that were calculated. The lowest calculated mode is 45i cm⁻¹ at q = (0, 0, 1/2). It has 96% of its kinetic energy on F. F moves furthest. So in r²SCAN the crystal would distort at 0 K, but that functional can invent such a mode in a magnetic metal. In our test it gave a stable ferromagnet (hcp Co) a mode of about 250i cm⁻¹ in two codes, where PBEsol has a real one at 266 cm⁻¹.", "The remaining notes are on the crystal's structure and ground state.", "Started from a learned potential's guess instead, DFT relaxes the crystal into another form, with space group C2/m and 11.73 Å³ per atom, which is 29 meV per atom lower, and which the energy above the hull doesn't count."]}, "run_times": {"this_property": ["Our DFT code, r²SCAN single point, 179 runs (spin-polarised): from 18 s (13 atoms, 256 k-points) to 5.5 min (26 atoms, 384 k-points) on 16 vCPUs (AMD EPYC), summing to 5.5 h.", "phonopy, phonon spectrum and thermal properties from given force constants (13 atoms): 3 s on 4 vCPUs (Intel Xeon).", "phonopy, phonon density of states from given force constants (13 atoms): 2 s on 4 vCPUs (Intel Xeon).", "Together these used 89 vCPU-hours."]}}